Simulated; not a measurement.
{"formula": "Mg11Ir4In9", "space_group": "Cmmm", "property": "Mössbauer parameters", "of": {"nucleus": "193Ir"}, "method": {"name": "r²SCAN", "program": "dft", "known_error": "These runs use's own PAW data, which differ from the ground state's."}, "notes": ["Spin–orbit coupling is left out, which can move the gradients at and beside Ir and In. In our tests it moved some heavy elements' by next to nothing, and Bi's in Bi₂Se₃ by over half."], "values": {"sites": {"Ir": {"isomer_shift_mm_per_s": -0.31, "quadrupole_splitting_mm_per_s": -0.53, "Vzz_1e21_V_per_m2": -3.44, "asymmetry": 0.15, "Vzz_axis": "at 82° to its shortest bond (to Mg)"}}}, "structure": {"cell": {"a": 13.947, "b": 20.814, "c": 3.284}, "sites": [["Mg", "2a", 0, 0, 0], ["Mg", "4g", 0.3126, 0, 0], ["Mg", "4i", 0, 0.1563, 0], ["Mg", "4i", 0, 0.3746, 0], ["Mg", "8p", 0.2432, 0.1725, 0], ["Ir", "8q", 0.1503, 0.4, 0.5], ["In", "2c", 0.5, 0, 0.5], ["In", "8q", 0.1076, 0.2643, 0.5], ["In", "8q", 0.1496, 0.0734, 0.5]], "relaxed_in": "r²SCAN", "starting_structure": "a calculated one from the Alexandria database"}, "ground_state": {"method": "r²SCAN", "program": "dft", "energy_above_hull_meV_per_atom": 50, "magnetic_order": "none"}, "notes_on_the_results": {"notes": ["The parameters are for atoms at rest. Velocities are for the γ ray of 73 keV. The splitting has the sign of eQVzz, for the ground level's tabulated quadrupole moment Q of +751 mb (Stone, IAEA, INDC(NDS)-0833, 2021).", "At Ir, a coarser mesh of k-points changes the quadrupole splitting by 0.07 mm/s.", "By Löwdin's projections in the DFT code, Ir's d orbitals hold 8.57 electrons, and dxy + dx²−y² − (dxz + dyz)/2 − dz² is −0.07, with z along the axis of Vzz. These counts move charge from anions to cations, so they compare only between sites with like neighbours, and to about 0.03 electron. A positive imbalance makes Vzz more positive, but uneven p orbitals, which aren't counted, often outweigh it.", "The isomer shift is against Ir metal, from the density at the nucleus by a straight line that is fitted to the measured shifts of 7 sites. So few sites make the known error itself unsure, and five of them are complex ions, which we calculated in salts of our own choice."]}, "run_times": {"this_property": ["r²SCAN single point with electric field gradients (24 atoms, 390 k-points): 4.2 min on 4 vCPUs (Intel Xeon).", "r²SCAN single point with electric field gradients on a coarser k-mesh as a check (24 atoms, 192 k-points): 72 s on 4 vCPUs (Intel Xeon).", "r²SCAN single point (24 atoms, 192 k-points): 51 s on 16 vCPUs (Intel Xeon).", "Together these used 35 vCPU-minutes."]}}